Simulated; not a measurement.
{"property": "core-level binding energies and their shifts (XPS)", "surface": "α-cristobalite SiO₂(101) with 4.9 single silanols per nm²", "species": "AlMe3 (trimethylaluminium), adsorbed whole. Its Al is bonded to 1 O of the surface.", "structure_from": "r²SCAN+rVV10 in our DFT code relaxed it, after a search with a learned potential. It's the lowest structure found in which the adsorbate stays whole, and its reactions, which may lead lower, weren't searched for. In that functional it lies at -1.14 eV from the clean slab and the free adsorbate.", "series": ["Core levels after adsorption of the methylaluminium chlorides on α-cristobalite SiO₂(101) with 4.9 single silanols per nm², changing the number of Cl", "Core levels after adsorption of compounds of Al on α-cristobalite SiO₂(101) with 4.9 single silanols per nm², changing the ligands", "Core levels after adsorption of the compounds MMe3 on α-cristobalite SiO₂(101) with 4.9 single silanols per nm², changing the central atom M", "Core levels after adsorption of AlMe3 on hydroxylated crystalline oxides, changing the oxide", "Core levels after adsorption of AlMe3 on hydroxylated SiO₂, changing its form and face", "Core levels after adsorption of AlMe3 on the metals, nitrides and oxides that meet in selective deposition, changing the surface", "Core levels after adsorption of AlMe3 on α-cristobalite SiO₂(101), changing how the surface is ended"], "slab": "The slab was cut from the bulk crystal, with two sheets of tetrahedra. Its lowest layers are held at the bulk's places, and their cut bonds are capped with H. Its top was annealed with the learned potential PET-MAD-S 1.6, and r²SCAN+rVV10 then chose among several forms. Here its cell has 64 O, 32 Si, 25 H, Al and 3 C in all, on 1.63 nm², which makes 0.61 of the added species per nm².", "definition": "A binding energy is the energy that takes one electron out of that atom's core shell, with the other electrons relaxed and the nuclei held, as in the main line of an X-ray photoelectron spectrum (XPS). It counts from the clean face's vacuum level, with the substrate's own lines held where they are on the clean face, as spectra are aligned in practice. A measured spectrum counts from the sample's Fermi level, and so lies several eV lower, so it's the distances between the lines here, the substrate's included, that compare with one. A shift is this line less the other, so that a positive one is a higher binding energy. Its initial-state part is the change in the depth of the shell's Kohn–Sham level without a hole, and its final-state part is the rest, which is negative where the hole is better screened. Satellites, multiplets and vibrations are left out.", "method": "Plane-wave PAW DFT in VASP 6.6.1, in r²SCAN, HSE06 and PBEsol, all on that one structure, with a cutoff of 450 eV, real-space projectors, Gaussian smearing of 0.05 eV, the Γ point, and the Coulomb kernel cut off across the vacuum. The PAW files are O, Si_GW, H, Al_GW and C. Each energy is the difference of two self-consistent total energies, with and without the hole (ΔSCF). The hole is spherical and has no spin, and the rest of the core is frozen. The runs have no spin. The electron leaves the slab. Our own classical correction turns the thin slab, with a hole in every cell, into a thick solid with one hole. It treats the hole as a charge in a layered dielectric (after Komsa and Pasquarello, Phys. Rev. Lett. 110, 095505, 2013), whose permittivity is the slab's own answer to a field in r²SCAN. With a hole the bands' fillings are held, with few or no empty bands, so VASP's warnings of too few bands and of their order are expected. The energy is minimised until a step gains under 3 meV, or for at most 16 steps (twice, if those still gain over 30), in PBEsol from the ground state's orbitals, and then in each other functional from the last one's. That aims at the state which grows out of the ground state, though where the hole pulls an empty level down, electrons can drift into it. Charges are Bader's, from critic2, and count the hole's own. They're only a rough guide to a shift, since a hole makes its atom's basin swell, and the border between two atoms of one element moves easily. So a species' gain of Bader electrons overstates what the hole draws from the slab, most of all where its atom is bonded to the surface. A bond here is a distance within about 0.4 Å of the sum of two covalent radii.", "scale": "The calculation gives only differences, so each functional is made to match one measured line of each element, which no shift depends on: Al 2p3/2 at 72.7 eV from the Fermi level in aluminium (as given by Preobrajenski et al., 2021), with HSE06 made to match r²SCAN on AlCl3 gas instead; C 1s at 290.84 eV in CH4 gas (as given by Wang and Chong, 2025); O 1s at 539.9 eV in H2O gas (as given by Ozaki et al., 2016); Si 2p3/2 at 107.1 eV in SiH4 gas (our estimate from the 107.3 eV that Ozaki et al., 2016 give for Si 2p, which we take for the doublet's centre). ", "known_errors": "Our lab check was on OH, water and small molecules on oxides, half of them on TiO₂. r²SCAN missed 14 measured shifts between two lines of one element in one sample by 0.30 eV on average, or 11% of their mean size (HSE06 by 0.31 eV and PBEsol by 0.29 eV), and by 1.1 at most, and had the right sign in 14 of the 14 of 0.2 eV or more. It missed 4 distances between lines of unlike elements by 0.34 eV on average, or 0.16% (HSE06 by 0.26 eV and PBEsol by 0.53 eV), and by 0.5 at most. That met our own marks. It had no case like this one, with such a species on this sort of substrate, so these values' errors may be larger. The scale of Al is set in a metallic crystal, and carries over to other materials less well. On such scales r²SCAN's binding energies of gases were off from measurements by -0.1 to +0.1 eV for Sn, -1.2 to -0.3 eV for Ti, -1.1 to -0.3 eV for Cr, +0.3 to +0.4 eV for Fe and +0.2 to +0.9 eV for Co (at most 0.3%), and no other element was tested. A distance between such a line and another element's has that error too, and shifts between like compounds should be surer. On the molecules by which we chose the PAW files, r²SCAN's shifts differed on average from those of all-electron PySCF, whose whole core relaxes, by 0.15 eV for Al (6%; 6 molecules; 0.09 eV in the final-state part alone), 0.05 eV for C (1%; 10 molecules; 0.03 eV in the final-state part alone), 0.03 eV for O (2%; 8 molecules; 0.05 eV in the final-state part alone) and 0.18 eV for Si (7%; 6 molecules; 0.11 eV in the final-state part alone). In tests on a few insulators and semiconductors, a line moved by 0.03 eV on average and 0.16 at most with the holes twice as far apart, at the same coverage (21 holes, in PBEsol); by 0.03 eV on average and 0.10 at most with a thicker slab (9 holes, in PBEsol); by 0.01 eV on average and 0.08 at most with a finer k-mesh (15 holes, in PBEsol); by 0.03 eV on average and 0.13 at most with a cutoff of 600 eV and exact projectors (9 holes, in r²SCAN). Between our thin slabs of one compound, the distance of the substrate's own lines from each other varies by up to about 0.4 eV (0.7 in SrTiO₃). No shift of a surface species from a free molecule was checked against measurements, and such a one also has the error of the face's vacuum level. The lines are for this coverage, and include the field of the species in the other cells. In three PBEsol tests outside metals, a quarter of the coverage moved a line by 0.14 to 0.37 eV, or 14 to 27% of the species' change to the vacuum level. A line also depends on its structure: bonds 0.02 Å shorter moved one molecule's Hf 4f by 0.22 eV.", "substrate": {"about": "Its own lines are of a hole on one atom near the clean slab's middle, which is only 4 Å under its outermost atoms, moved by their initial-state shifts to the mean of that element's atoms there.", "binding_energy_eV": {"Si 2p3/2": {"r²SCAN": 108.64, "HSE06": 108.69, "PBEsol": 108.4}, "O 1s": {"r²SCAN": 537.97, "HSE06": 537.95, "PBEsol": 537.94}}, "electronic_permittivity_in_the_slab's_middle_in_r²SCAN": 2.2, "change_of_the_vacuum_level_from_the_clean_face's_in_r²SCAN_eV": 0.23}, "lines": [{"line": "Al 2p3/2", "atom": "Al1", "which_is": "Al in AlMe3, bonded to 3 C, and to O of the surface", "atoms_like_it_with_itself": 1, "bond_lengths_ang": {"C": [1.96, 1.99, 1.99], "surface O": [2.01]}, "height_over_the_clean_face's_outermost_heavy_atom_ang": 1.8, "binding_energy_eV": {"r²SCAN": 78.02, "HSE06": 77.95, "PBEsol": 77.95}, "shifts": [{"from": "free AlMe3's Al bonded to 3 C", "eV": {"r²SCAN": -1.32, "HSE06": -1.35, "PBEsol": -1.37}, "initial-state_part_in_r²SCAN_eV": -0.47, "final-state_part_in_r²SCAN_eV": -0.85}], "in_r²SCAN": {"bader_charge_without_and_with_the_hole_e": [2.31, 2.39], "species'_gain_of_bader_electrons_with_the_hole": 0.12, "correction_for_the_hole's_images_already_included_eV": 2.26}}, {"line": "C 1s", "atom": "C2", "which_is": "C in AlMe3, bonded to 3 H and Al", "atoms_like_it_with_itself": 1, "bond_lengths_ang": {"H": [1.09, 1.1, 1.1], "Al": [1.96]}, "height_over_the_clean_face's_outermost_heavy_atom_ang": 3.0, "binding_energy_eV": {"r²SCAN": 288.4, "HSE06": 288.43, "PBEsol": 288.49}, "shifts": [{"from": "free AlMe3's C bonded to 3 H and Al", "eV": {"r²SCAN": -1.05, "HSE06": -1.05, "PBEsol": -1.05}, "initial-state_part_in_r²SCAN_eV": -0.5, "final-state_part_in_r²SCAN_eV": -0.55}], "in_r²SCAN": {"bader_charge_without_and_with_the_hole_e": [-0.74, -1.34], "species'_gain_of_bader_electrons_with_the_hole": 0.06, "correction_for_the_hole's_images_already_included_eV": 2.36}}, {"line": "C 1s", "atom": "C3", "which_is": "C in AlMe3, bonded to 3 H and Al", "atoms_like_it_with_itself": 2, "bond_lengths_ang": {"H": [1.1, 1.1, 1.1], "Al": [1.99]}, "height_over_the_clean_face's_outermost_heavy_atom_ang": 1.4, "binding_energy_eV": {"r²SCAN": 288.54, "HSE06": 288.56, "PBEsol": 288.6}, "shifts": [{"from": "free AlMe3's C bonded to 3 H and Al", "eV": {"r²SCAN": -0.91, "HSE06": -0.92, "PBEsol": -0.94}, "initial-state_part_in_r²SCAN_eV": -0.13, "final-state_part_in_r²SCAN_eV": -0.78}], "in_r²SCAN": {"bader_charge_without_and_with_the_hole_e": [-0.58, -1.32], "species'_gain_of_bader_electrons_with_the_hole": 0.07, "correction_for_the_hole's_images_already_included_eV": 2.21}}, {"line": "O 1s", "atom": "O4", "which_is": "surface O bonded to H and Si, and to Al of the species", "atoms_like_it_with_itself": 1, "bond_lengths_ang": {"H": [0.97], "Si": [1.66], "species Al": [2.01]}, "height_over_the_clean_face's_outermost_heavy_atom_ang": 0.1, "binding_energy_eV": {"r²SCAN": 539.5, "HSE06": 539.46, "PBEsol": 539.39}, "shifts": [{"from": "the substrate's own line", "eV": {"r²SCAN": 1.52, "HSE06": 1.51, "PBEsol": 1.45}, "initial-state_part_in_r²SCAN_eV": 1.19, "final-state_part_in_r²SCAN_eV": 0.33}], "in_r²SCAN": {"bader_charge_without_and_with_the_hole_e": [-1.56, null], "correction_for_the_hole's_images_already_included_eV": 2.09}}], "agreement_of_the_functionals": {"shifts_whose_sign_they_agree_on": 4, "shifts_whose_sign_they_disagree_on": 0, "their_mean_span": "0.04 eV, or 3% of the shifts' mean size"}, "clean_face's_top_atoms'_binding_energies_in_r²SCAN_eV": ["O bonded to H and Si, 0.3 Å deep: 538.52", "O bonded to 2 Si, 1.3 Å deep: 538.13", "O bonded to 2 Si, 1.9 Å deep: 538.04", "O bonded to 2 Si, 2.9 Å deep: 537.98"], "structure": {"about": "In Å, with z along the outward normal. The atoms with lines are numbered, and the rest of the species and the slab's nearest atoms follow.", "cell_ang": [[12.857, 0.0, 0.0], [-2.052, 12.692, 0.0], [0.0, 0.0, 23.0]], "atoms": ["Al1 0.00 0.00 0.00", "C2 -0.24 -1.49 1.25", "C3 1.87 0.60 -0.33", "O4 -0.52 -0.99 -1.68", "C -1.43 1.38 -0.12", "H -1.42 2.10 0.70", "H -2.39 0.85 -0.10", "H -1.36 1.95 -1.05", "H 2.44 0.66 0.60", "H 1.89 1.58 -0.82", "H 2.39 -0.12 -0.98", "H -0.09 -1.19 2.29", "H -1.25 -1.93 1.21", "H 0.47 -2.31 1.07", "H -0.83 -1.90 -1.56", "Si -0.55 -0.32 -3.20", "H -3.57 2.08 -1.11", "H 4.10 1.50 -1.37", "O 0.66 0.73 -3.15", "O -0.39 -1.50 -4.27", "O -1.94 0.44 -3.47", "O -4.36 2.12 -1.67", "O 4.68 1.88 -2.04", "H -4.57 -0.43 -1.86", "O 3.18 0.75 -3.96", "O 1.91 3.01 -3.68", "O -2.97 3.88 -3.07", "Si 1.74 1.46 -4.10", "O -0.46 -4.34 -2.11", "O 1.82 -2.65 -3.53", "O -4.28 -1.33 -2.05", "H 0.43 -4.37 -1.73", "O -0.47 4.06 -3.81", "H 2.22 5.04 -1.75"]}, "run_times": ["the ground state of a slab in VASP, in PBEsol and then r²SCAN and then HSE06, with its answer to a field (125 atoms): 1,992 s on 16 vCPUs (AMD EPYC).", "a core hole of a slab in VASP, in PBEsol and then r²SCAN and then HSE06, 4 runs (125 atoms): 696 to 1,229 s each on 16 vCPUs (AMD EPYC, Intel Xeon)."]}